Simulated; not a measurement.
{"formula": "K3La(AsO4)2", "space_group": "P2_1", "property": "Pockels effect", "method": {"name": "r²SCAN perturbation theory for χ⁽²⁾, the Raman tensors, the Born charges and the vibrations at Γ, in a clamped cell at 0 K and at low optical frequency", "program": "The DFT code, with our own scripts for combining those by Veithen, Gonze and Ghosez's formula", "known_error": "In our tests on ten bulk crystals with gaps over 1.5 eV in r²SCAN, a main entry was typically 16% from the measured one and 0.6 to 1.3 times it, but three or four times off against films of AlN and GaN, and other entries were rougher."}, "notes": ["r is in Voigt's notation, with x along a, y along b and z normal to both. Symmetry gives the entries that aren't listed, and all change sign in the inverted crystal.", "Each largest value is over all polarisations of the light and directions of the field. The field's sense, which isn't given, is the one that makes r positive, and its parts' signs follow that.", "A field E changes the refractive index n by −n³rE/2.", "The electrons' and the ions' parts are given for the six largest entries only.", "The remaining notes are on the crystal's structure and ground state.", "The gap in r²SCAN is typically 20 to 30% too narrow, by our tests."], "structure": {"cell": {"a": 7.618, "b": 5.882, "c": 9.946, "beta": 91.35}, "sites": [["K", "2a", 0.0088, 0, 0.1928], ["K", "2a", 0.1408, 0.5113, 0.407], ["K", "2a", 0.3062, 0.9878, 0.9171], ["La", "2a", 0.4908, 0.484, 0.7089], ["As", "2a", 0.2557, 0.4871, 0.0841], ["As", "2a", 0.301, 0.0143, 0.574], ["O", "2a", 0.0382, 0.4733, 0.0994], ["O", "2a", 0.2095, 0.9923, 0.4178], ["O", "2a", 0.2216, 0.2439, 0.6557], ["O", "2a", 0.2618, 0.7775, 0.6645], ["O", "2a", 0.318, 0.4828, 0.9217], ["O", "2a", 0.3335, 0.7299, 0.1562], ["O", "2a", 0.3504, 0.2623, 0.1649], ["O", "2a", 0.4831, 0.5706, 0.4489]], "relaxed_in": "r²SCAN", "starting_structure": "a calculated one from the Materials Project"}, "values": {"largest_r_pm_per_V": 0.85, "largest_n3r_pm_per_V": 4.3, "largest_n3r_over_the_permittivity_along_the_field_pm_per_V": 0.34, "of_the_largest_r": {"light_polarised": "along b", "field": "along b", "electrons_part_pm_per_V": -0.02, "ions_part_pm_per_V": 0.88, "clamped_permittivity_along_the_field": 12.8}, "r_pm_per_V": {"r22": 0.85, "r12": -0.46, "r32": 0.24, "r52": 0.22, "r41": 0.21, "r43": 0.12, "r61": 0.06, "r63": -0.05}, "electrons_parts_pm_per_V": {"r22": -0.02, "r12": -0.03, "r32": 0.06, "r52": 0.07, "r41": 0.06, "r43": 0.06}, "ions_parts_pm_per_V": {"r22": 0.88, "r12": -0.43, "r32": 0.17, "r52": 0.15, "r41": 0.15, "r43": 0.05}, "refractive_indices_for_light_polarised": {"at θ = 87° from z and φ = 180° from x": 1.666, "along b": 1.714, "at θ = 3° from z and φ = 0° from x": 1.716}}, "ground_state": {"method": "r²SCAN", "program": "dft", "energy_above_hull_meV_per_atom": 0, "magnetic_order": "none"}, "notes_on_the_results": {"notes": ["The electrons' response keeps r²SCAN's own gap, which is about 4.9 eV on its k-mesh, though a mesh can miss the band edges. The cell is clamped, as above its acoustic resonances, so the part that a piezoelectric strain adds is left out.", "An assumed error of 0.06 eV/Å² in the force constants could change the largest r by about 0.18 pm/V.", "The product n³r is largest for about the same light and field as r.", "The ratio of n³r to the clamped permittivity along the field is largest for about the same light and field as r."]}, "run_times": {"this_property": ["r²SCAN DFPT Raman tensors and χ⁽²⁾ with their ground state (28 atoms, 12 k-points, 24-point k-mesh for the density and further k-points of its own for the field's response): 1.8 min on 16 vCPUs (AMD EPYC).", "r²SCAN DFPT Γ-point phonons, permittivity and Born charges with their ground state (28 atoms, 24 k-points, further k-points of its own for the field's response): 89 s on 16 vCPUs (AMD EPYC).", "Together these used 52 vCPU-minutes."]}}